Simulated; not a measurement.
{"formula": "K2ZnO2", "space_group": "Ibam", "property": "quasiparticle band gap", "method": {"name": "G₀W₀ from r²SCAN with the DFT code's correction for the incomplete basis and the self-energy's off-diagonal terms, without phonons or spin–orbit coupling, but for the values that name the coupling", "program": "The DFT code, with the basis correction and the off-diagonal terms from", "known_error": "In our tests on 8 compounds of Zn, G₀W₀ from r²SCAN with the basis correction and the self-energy's diagonal alone missed 4 measured band gaps by 0.3 eV on average (by 11% in the median) and by 0.6 at worst, and was too wide in 3 and too narrow in 1. It lay from 0.13 eV below to 1.20 eV above the 4 measured optical gaps, which excitons can lower, and differed from them by 18% in the median. Spin–orbit coupling was included in those tests. This record also has the off-diagonal terms, which usually narrow the gaps of Zn's oxides. With them and with spin–orbit coupling, in 3 compounds of Zn, G₀W₀ from r²SCAN missed 3 measured band gaps by 0.2 eV on average (by 9% in the median) and by 0.3 at worst, and was too wide in 2 and too narrow in 1."}, "notes": ["For the gap with spin–orbit coupling, each band edge is moved as the coupling moves it in r²SCAN.", "Excitons absorb light below this gap: by some tens of meV in a covalent semiconductor, by up to several tenths of an eV in an oxide, and by 1 to 4 eV where molecular ions or separate groups, such as NO₂⁻ or VO₄³⁻, hold them.", "Coordinates of k are in the reciprocal axes of the conventional cell."], "caution": "Some of these results are doubtful; see the notes after them.", "values": {"band_gap_eV": 4.69, "gap_type": "direct, or nearly so", "valence_top_at": "Γ", "conduction_bottom_at": "Γ", "least_direct_gap_eV": 4.69, "numerical_error_eV": 0.25, "quasiparticle_weight_at_valence_top": 0.76, "quasiparticle_weight_at_conduction_bottom": 0.84, "gap_between_the_same_states_in_r²SCAN_eV": 2.67, "gap_between_the_same_states_with_bare_exchange_eV": 12.1, "band_gap_with_spin_orbit_eV": 4.69, "least_direct_gap_with_spin_orbit_eV": 4.69}, "structure": {"cell": {"a": 5.952, "b": 10.438, "c": 5.373}, "sites": [["K", "8j", 0.1372, 0.3475, 0], ["Zn", "4a", 0, 0, 0.25], ["O", "8j", 0.1854, 0.0957, 0]], "relaxed_in": "r²SCAN", "starting_structure": "a calculated one from the Materials Project"}, "ground_state": {"method": "r²SCAN", "program": "dft", "energy_above_hull_meV_per_atom": 0, "band_gap_eV": 2.67, "magnetic_order": "none"}, "notes_on_the_results": {"notes": ["Other k-points, in another valley or along a flat band, lie so near an edge in energy that whether the gap is direct is too close to tell. Taken at face value, the valence band is 0.03 eV lower at a point near k = (0.2, 0, 0.2) than at Γ.", "On 32 k-points, with the screening and the empty bands cut off at 100 eV, G₀W₀'s gap is an unconverged 4.15 eV between the two states that form the edges with the basis correction, but before the bands mix. Extrapolating the mesh, from 16 and 32 points, changes that by 0.00 eV. The DFT code's own correction for the incomplete basis, taken from two further runs on that finer mesh, one without it and one with it and with the program's own choice of bands and screening cutoff, changes it by +0.61 eV. The self-energy's off-diagonal terms, which let the bands mix, are from one more run on that mesh, and change the gap by −0.07 eV. The numerical error is about ±0.25 eV, mostly from the basis. The basis's share of that error isn't measured for this crystal, but is taken as 40% of the correction, and at least 0.25 eV. That of the mixing isn't estimated, and is left out.", "Where r²SCAN mixes Zn's filled 3d levels into the valence top, the off-diagonal terms can undo part of that and raise the top, though no second code has checked by how much.", "The weights Z, the gaps between the same states and any remark on the bands' order are for the states before they mix.", "The compact d levels of Zn converge very slowly with the basis in GW, so where they form a band edge, the gap rests on the DFT code's correction for that basis, and may be off by a few tenths of an eV. Its accuracy isn't established for Zn, where the error may be larger.", "Spin–orbit coupling changes r²SCAN's gap by under 0.02 eV.", "The quasiparticle equation is linearised, but for the off-diagonal terms' effect, which is the difference between its roots with and without them. The weights Z are from the runs without the basis correction.", "The DFT code gives the quasiparticle levels and their correction for the basis, and our own scripts extrapolate them in k-points and interpolate them onto a denser mesh of k-points."]}, "run_times": {"this_property": ["G₀W₀@r²SCAN quasiparticle energies with their ground state, 2 runs (10 atoms, 421 bands, 100 eV screening cutoff): 17 s (16 k-points) and 34 s (32 k-points) on 4 vCPUs (Intel Xeon).", "r²SCAN single point with band energies (10 atoms, 72 k-points, bands at 9 k-points): 10 s on 4 vCPUs (Intel Xeon).", "G₀W₀@r²SCAN quasiparticle energies without the basis correction, with their ground state (10 atoms, 32 k-points, 421 bands, 100 eV screening cutoff): 96 s on 4 vCPUs (Intel Xeon).", "G₀W₀@r²SCAN quasiparticle energies with the basis correction, with their ground state (10 atoms, 32 k-points, 266 bands, 101 eV screening cutoff): 1.7 min on 4 vCPUs (Intel Xeon).", "G₀W₀@r²SCAN quasiparticle energies with the basis correction and off-diagonal terms, with their ground state (10 atoms, 32 k-points, 266 bands, 101 eV screening cutoff): 65 s on 4 vCPUs (Intel Xeon).", "r²SCAN+SOC single point with band energies (10 atoms, 72 k-points, with a search for the band edges over many further k-points): 12 s on 16 vCPUs (Intel Xeon).", "Together these used 25 vCPU-minutes."]}}